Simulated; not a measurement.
{"material": "amorphous Y₀.₇Zr₀.₃O₁.₄₁N₀.₁₆ on Si", "family": "amorphous insulators on silicon, germanium and other cubic channels", "design": {"channel": "Si", "host": "Y", "guest": "Zr", "share": 0.3, "nitrogen": 0.1}, "what": "one cell of amorphous Y₀.₇Zr₀.₃O₁.₄₁N₀.₁₆", "formula": "Y28Zr12N6O57", "method": "Quenched from the melt with the learned potential PET-MAD, which also gave the vibrations, and relaxed with its cell in r²SCAN (our DFT code). The gap with vibrations is from one snapshot, so its difference from the gap at rest is noisy. A gap is at Γ. It passes over one filled level for every 20 anions, and up to as many empty ones that are spread over fewer than ten atoms. The optical permittivity is from r²SCAN in VASP.", "check_against_measurements": {"summary": "This method failed its check, against internal photoemission from one group on 12 channels and photoemission from seven groups on silicon. Between channels, a change in the insulator's conduction edge over the channel's valence edge was 0.68 eV off (root mean square), where 0.5 was allowed and predicting no change gives 0.70. A change of insulator was 0.69 eV off for electrons, against 0.64, and 0.87 for holes, against 0.92. Without silica, both were about twice as far off as predicting no change. Against internal photoemission, the conduction edges of insulators other than silica lay 0.5 eV too low on silicon, on average, and 0.5 eV too high on germanium. Barriers for holes were 0.7 eV too high on average, and Al₂O₃'s and HfO₂'s on silicon 0.9 to 2.3 eV too high. Nine of the alloy channels weren't compared, SiGe among them. The channel's gap, which the barrier for electrons subtracts, is unchecked, as are the density, the permittivity and the bonds.", "properties": {}}, "caveats": ["By our own rule, a cell is partly crystallised if its cations' strongest Bragg peak is over half a perfect crystal's. Glassy ones have 0.15 to 0.4 of it, and some lie between.", "The hybrid's gaps of these glasses can miss those of real films by about 2 eV either way. Silica's is 9.9 eV against a measured 8.9 (Afanas'ev and Stesmans, 2000)."], "quench_ps": 14.4, "partly_crystallised": true, "density_g_cm3": 5.167, "optical_permittivity_zz": 4.286, "gap_ev": {"r2scan": 3.233, "hse06": 4.064, "dielectric_dependent_pbe0": 4.669, "dielectric_dependent_pbe0_with_vibrations": 4.423}, "cations": {"Y": {"anions_around": 6.393, "median_bond_angstrom": 2.312}, "Zr": {"anions_around": 5.917, "median_bond_angstrom": 2.118}}, "largest_force_left_ev_angstrom": 0.019, "structure_from_learned_potential": {"lattice_angstrom": [[11.38, 0.0, 0.0], [0.0, 11.38, 0.0], [0.0, 0.0, 11.38]], "sites_fractional": [["Y", 0.0623, 0.0706, 0.6284], ["O", 0.4694, 0.6403, 0.2881], ["Y", 0.0057, 0.0555, 0.9592], ["Zr", 0.638, 0.1419, 0.02], ["Y", 0.5367, 0.3614, 0.8609], ["Zr", 0.2584, 0.2028, 0.3903], ["O", 0.1624, 0.2218, 0.7403], ["O", 0.8049, 0.7123, 0.789], ["O", 0.1257, 0.6811, 0.9112], ["O", 0.82, 0.2305, 0.3906], ["O", 0.4125, 0.9559, 0.8728], ["O", 0.0582, 0.0661, 0.1571], ["Y", 0.1248, 0.4652, 0.2157], ["O", 0.6984, 0.0516, 0.8591], ["Y", 0.4719, 0.0011, 0.2916], ["O", 0.8933, 0.0077, 0.3173], ["O", 0.5927, 0.9998, 0.1259], ["Y", 0.3309, 0.9289, 0.5634], ["O", 0.3367, 0.3005, 0.5197], ["Y", 0.1525, 0.6209, 0.555], ["Y", 0.6592, 0.4711, 0.5902], ["Y", 0.0683, 0.7495, 0.0979], ["Zr", 0.8034, 0.8816, 0.8971], ["O", 0.9727, 0.5808, 0.1617], ["O", 0.9004, 0.743, 0.9884], ["O", 0.2185, 0.6349, 0.1341], ["Zr", 0.5573, 0.9579, 0.7371], ["O", 0.1395, 0.8583, 0.2458], ["O", 0.757, 0.6921, 0.4975], ["Zr", 0.968, 0.6269, 0.8506], ["Zr", 0.0224, 0.8952, 0.3805], ["Y", 0.4905, 0.852, 0.0139], ["O", 0.5102, 0.3879, 0.2408], ["Zr", 0.5016, 0.2137, 0.5888], ["Y", 0.6877, 0.3454, 0.3105], ["Y", 0.9629, 0.196, 0.2584], ["O", 0.2641, 0.7571, 0.6482], ["O", 0.6554, 0.7476, 0.0978], ["O", 0.9238, 0.9459, 0.5414], ["Y", 0.3973, 0.4751, 0.4112], ["Y", 0.5566, 0.5486, 0.1476], ["O", 0.002, 0.3173, 0.1141], ["Y", 0.5775, 0.758, 0.4471], ["O", 0.4273, 0.0662, 0.6728], ["N", 0.5177, 0.8294, 0.627], ["Y", 0.8425, 0.3584, 0.009], ["O", 0.645, 0.299, 0.6899], ["O", 0.2286, 0.4433, 0.8244], ["O", 0.2016, 0.1385, 0.9856], ["N", 0.0834, 0.1995, 0.4354], ["Zr", 0.9638, 0.3306, 0.5042], ["Y", 0.7591, 0.9146, 0.2072], ["O", 0.5237, 0.5862, 0.518], ["O", 0.2226, 0.3976, 0.0604], ["N", 0.4123, 0.7037, 0.8945], ["O", 0.8926, 0.1886, 0.6177], ["O", 0.2713, 0.3505, 0.297], ["Y", 0.245, 0.829, 0.8361], ["O", 0.4094, 0.2865, 0.7321], ["O", 0.3136, 0.5204, 0.5997], ["O", 0.7341, 0.2415, 0.1458], ["Y", 0.7824, 0.0637, 0.478], ["Y", 0.2882, 0.5612, 0.9658], ["O", 0.1474, 0.9047, 0.9941], ["N", 0.9253, 0.212, 0.8779], ["O", 0.2299, 0.5879, 0.3779], ["O", 0.3628, 0.895, 0.1542], ["O", 0.9272, 0.9476, 0.798], ["O", 0.7007, 0.2781, 0.9081], ["Y", 0.6362, 0.6487, 0.8794], ["O", 0.9885, 0.4192, 0.3497], ["Y", 0.1059, 0.3201, 0.9235], ["Y", 0.8791, 0.7733, 0.6145], ["O", 0.0088, 0.7307, 0.4561], ["Y", 0.3243, 0.1255, 0.8309], ["N", 0.724, 0.5274, 0.0051], ["Y", 0.8819, 0.593, 0.375], ["O", 0.6504, 0.0777, 0.6225], ["O", 0.6492, 0.9416, 0.3683], ["O", 0.5704, 0.3398, 0.4711], ["Y", 0.4283, 0.6535, 0.6831], ["O", 0.8744, 0.7686, 0.2491], ["O", 0.4039, 0.8557, 0.3974], ["Zr", 0.7839, 0.1875, 0.769], ["O", 0.0121, 0.6585, 0.6866], ["O", 0.4154, 0.1039, 0.4475], ["O", 0.6304, 0.8446, 0.8693], ["O", 0.1555, 0.9654, 0.4767], ["Zr", 0.8087, 0.6388, 0.1157], ["O", 0.2045, 0.9859, 0.7301], ["N", 0.4794, 0.2019, 0.9808], ["Y", 0.3757, 0.3023, 0.1218], ["O", 0.5711, 0.5293, 0.7543], ["O", 0.733, 0.5327, 0.2572], ["Y", 0.3039, 0.7371, 0.2776], ["O", 0.9706, 0.4634, 0.8962], ["O", 0.8432, 0.9769, 0.0398], ["O", 0.3184, 0.1256, 0.2282], ["Zr", 0.2174, 0.0113, 0.1235], ["O", 0.4537, 0.4621, 0.0105], ["O", 0.8266, 0.4527, 0.5076], ["Zr", 0.242, 0.3669, 0.6678], ["O", 0.0882, 0.4276, 0.59]]}, "structure_after_r2scan": {"lattice_angstrom": [[11.19, -0.153, -0.073], [-0.153, 11.526, -0.114], [-0.073, -0.114, 11.417]], "sites_fractional": [["Y", 0.0657, 0.0807, 0.6365], ["O", 0.5009, 0.6802, 0.2556], ["Y", 0.0095, 0.0453, 0.95], ["Zr", 0.6359, 0.142, 0.0174], ["Y", 0.5402, 0.3647, 0.8624], ["Zr", 0.2484, 0.1947, 0.3886], ["O", 0.1668, 0.2168, 0.7484], ["O", 0.8068, 0.7015, 0.7943], ["O", 0.1313, 0.6776, 0.9064], ["O", 0.8146, 0.2169, 0.3868], ["O", 0.414, 0.9523, 0.8671], ["O", 0.0591, 0.0667, 0.1484], ["Y", 0.1225, 0.4739, 0.2275], ["O", 0.6965, 0.0545, 0.8611], ["Y", 0.4742, 0.0033, 0.2926], ["O", 0.8997, 0.9892, 0.3175], ["O", 0.5932, 0.0008, 0.1246], ["Y", 0.3353, 0.9264, 0.561], ["O", 0.325, 0.2893, 0.5225], ["Y", 0.1389, 0.5976, 0.536], ["Y", 0.6606, 0.4838, 0.587], ["Y", 0.085, 0.7491, 0.0904], ["Zr", 0.7989, 0.8662, 0.9087], ["O", 0.9727, 0.6115, 0.1867], ["O", 0.9133, 0.7347, 0.9915], ["O", 0.2243, 0.6326, 0.1332], ["Zr", 0.5616, 0.9602, 0.7322], ["O", 0.1416, 0.8622, 0.2473], ["O", 0.7583, 0.6784, 0.522], ["Zr", 0.9685, 0.6199, 0.8487], ["Zr", 0.0382, 0.9064, 0.3903], ["Y", 0.4915, 0.8528, 0.007], ["O", 0.5013, 0.3871, 0.2484], ["Zr", 0.5054, 0.2126, 0.5905], ["Y", 0.6858, 0.3409, 0.3218], ["Y", 0.9443, 0.18, 0.2433], ["O", 0.2618, 0.7565, 0.6357], ["O", 0.6853, 0.7732, 0.0524], ["O", 0.9349, 0.9515, 0.547], ["Y", 0.3921, 0.4544, 0.4192], ["Y", 0.5593, 0.5346, 0.1522], ["O", 0.9824, 0.3404, 0.1539], ["Y", 0.5903, 0.759, 0.4336], ["O", 0.4277, 0.0657, 0.6715], ["N", 0.5207, 0.8331, 0.6176], ["Y", 0.8359, 0.3671, 0.0266], ["O", 0.6551, 0.3075, 0.6921], ["O", 0.2301, 0.4388, 0.8284], ["O", 0.2074, 0.1421, 0.9887], ["N", 0.0666, 0.213, 0.4135], ["Zr", 0.9602, 0.3319, 0.4969], ["Y", 0.7516, 0.9121, 0.2043], ["O", 0.5207, 0.5891, 0.5026], ["O", 0.2112, 0.3987, 0.065], ["N", 0.4131, 0.7019, 0.8891], ["O", 0.8968, 0.1951, 0.6214], ["O", 0.2632, 0.3427, 0.2986], ["Y", 0.2455, 0.8243, 0.8267], ["O", 0.4127, 0.2845, 0.7329], ["O", 0.3061, 0.5131, 0.5962], ["O", 0.734, 0.2345, 0.1492], ["Y", 0.7874, 0.0596, 0.4809], ["Y", 0.2901, 0.5591, 0.9657], ["O", 0.1543, 0.9038, 0.9878], ["N", 0.9279, 0.2068, 0.8883], ["O", 0.2531, 0.587, 0.3723], ["O", 0.3638, 0.8966, 0.1486], ["O", 0.9229, 0.9284, 0.8004], ["O", 0.7027, 0.2805, 0.9126], ["Y", 0.6273, 0.6486, 0.8772], ["O", 0.0239, 0.4826, 0.4028], ["Y", 0.1027, 0.3177, 0.9205], ["Y", 0.8894, 0.7789, 0.6269], ["O", 0.0109, 0.7447, 0.4542], ["Y", 0.3289, 0.1231, 0.8332], ["N", 0.7142, 0.5308, 0.0062], ["Y", 0.8697, 0.5985, 0.377], ["O", 0.6579, 0.0844, 0.6264], ["O", 0.6518, 0.9488, 0.3697], ["O", 0.5603, 0.3461, 0.4792], ["Y", 0.4259, 0.6565, 0.6679], ["O", 0.7799, 0.7408, 0.2718], ["O", 0.4056, 0.8594, 0.3959], ["Zr", 0.7829, 0.1917, 0.7715], ["O", 0.0109, 0.6477, 0.6821], ["O", 0.4308, 0.1113, 0.4452], ["O", 0.6294, 0.8429, 0.8506], ["O", 0.1713, 0.0052, 0.4726], ["Zr", 0.8061, 0.6462, 0.1162], ["O", 0.1976, 0.9827, 0.7324], ["N", 0.4764, 0.2031, 0.9797], ["Y", 0.3628, 0.2997, 0.1204], ["O", 0.5612, 0.5294, 0.7469], ["O", 0.7399, 0.5076, 0.2428], ["Y", 0.3185, 0.7364, 0.2729], ["O", 0.9684, 0.4635, 0.9106], ["O", 0.8506, 0.9711, 0.0434], ["O", 0.3204, 0.1239, 0.2306], ["Zr", 0.221, 0.0123, 0.1203], ["O", 0.4487, 0.4564, 0.0126], ["O", 0.8048, 0.4331, 0.4712], ["Zr", 0.2432, 0.3629, 0.6734], ["O", 0.0784, 0.4076, 0.613]]}, "run_times": ["r²SCAN and HSE06 on the channel's crystal in our DFT code (8 atoms): 26 s on 16 vCPUs (Intel Xeon).", "melt, quench and vibrations of the glass with PET-MAD, 6 runs (103 atoms): 880 to 2,681 s each on 4 vCPUs (AMD EPYC, Intel Xeon).", "r²SCAN relaxation of the glass in our DFT code, 6 runs (103 atoms): 172 to 468 s each on 16 vCPUs (AMD EPYC, Intel Xeon).", "levels of the glass in our DFT code, once with HSE06 and twice with dielectric-dependent PBE0, 6 runs (103 atoms): 331 to 553 s each on 16 vCPUs (AMD EPYC, Intel Xeon).", "melt and quench of the insulator on the channel with PET-MAD, 10 runs (214 atoms): 528 to 1,082 s each on 16 vCPUs (AMD EPYC, Intel Xeon).", "r²SCAN relaxation of the stack in our DFT code, 10 runs (214 atoms): 134 to 259 s each on 16 vCPUs (AMD EPYC, Intel Xeon)."]}